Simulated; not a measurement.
{"formula": "TiMo2S4", "space_group": "C2/m", "property": "band gap", "method": {"name": "HSE06, without phonons or spin–orbit coupling", "program": "dft", "known_error": "In our tests on 44 magnetic insulators of 3d metals, HSE06 missed the measured gap, mostly an edge of absorption, by 0.7 eV on average, and was usually too wide."}, "notes": ["Whether the gap is direct is judged in the zone of the magnetic cell, which is twice as large as the crystal's primitive cell and folds its bands.", "The remaining notes are on the crystal's structure and ground state.", "Without a U, r²SCAN can turn an insulating sulfide or selenide with moments into a metal, as r²SCAN did GaV₄S₈ in our tests, though most such metals had no gap in HSE06 either.", "r²SCAN can give a metal moments that are too large, or that the real one lacks, and can choose the wrong order."], "caution": "Some of these results are doubtful; see the notes after them.", "values": {"band_gap_eV": 0.3, "gap_type": "indirect, but nearly direct", "least_direct_gap_eV": 0.33}, "structure": {"cell": {"a": 13.149, "b": 3.255, "c": 5.978, "beta": 113.11}, "sites": [["Ti", "2a", 0, 0, 0], ["Mo", "4i", 0.2587, 0, 0.3145], ["S", "4i", 0.1113, 0, 0.447], ["S", "4i", 0.3601, 0, 0.0205]], "relaxed_in": "r²SCAN", "starting_structure": "a calculated one from the Materials Project"}, "ground_state": {"method": "r²SCAN", "program": "dft", "energy_above_hull_meV_per_atom": 58, "band_gap_eV": 0.0, "magnetic_order": "antiferromagnetic"}, "notes_on_the_results": {"notes": ["HSE06 can hold up moments and open a false gap in a compound of a 4d or 5d metal that is really a metal, as many ruthenates and molybdates are.", "The remaining notes are on the crystal's structure and ground state.", "Learned potentials relaxed some other structures of this formula and put them higher, and DFT didn't calculate them, so one may still be lower."]}, "run_times": {"this_property": ["HSE06 single point with band energies, 5 runs (14 atoms, 4×4×4 k-mesh, spin-polarised): from 61 s (bands at 15 k-points) to 99 s (bands at 9 k-points) on 16 vCPUs, summing to 6.1 min.", "PBEsol+U single point, 2 runs (14 atoms, 18 k-points, spin-polarised): 9 to 14 s each on 4 vCPUs.", "PBEsol+U search for the lowest filling of the orbitals (14 atoms, 18 k-points, spin-polarised, light settings): 2.6 min on 4 vCPUs (Intel Xeon).", "Together these used 1.8 vCPU-hours."]}}